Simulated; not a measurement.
{"formula": "SrSeO4", "space_group": "P2_1/c", "property": "relaxed structure and ground state", "method": {"name": "PBE+D3", "program": "dft", "in_general": "The crystal is relaxed with density functional theory in a plane-wave PAW code, using PBE+D3, with spin. That is PBE, a GGA functional, with the D3(BJ) correction for dispersion forces. DFT starts from a learned potential's guess (PET-MAD or PET-OMat) where that lies near the starting structure, and from the starting structure too where the guess goes far. A few collinear magnetic orders are tried wherever a moment survives, and the relaxation keeps the starting symmetry unless such an order lowers it. All this is at 0 K, for perfectly ordered crystals, without zero-point energy, spin–orbit coupling or a Hubbard U."}, "structure": {"cell": {"a": 6.9, "b": 7.386, "c": 8.692, "beta": 126.98}, "sites": [["Sr", "4e", 0.1801, 0.1563, 0.2793], ["Se", "4e", 0.3092, 0.664, 0.1945], ["O", "4e", 0.1161, 0.6614, 0.614], ["O", "4e", 0.1895, 0.5041, 0.2486], ["O", "4e", 0.3314, 0.608, 0.0201], ["O", "4e", 0.4079, 0.2138, 0.1218]], "relaxed_in": "PBE+D3", "starting_structure": "a measured one from the Crystallography Open Database", "before_relaxation": {"space_group": "P2_1/c", "cell": {"a": 6.874, "b": 7.34, "c": 8.656, "beta": 127.08}, "sites": [["Sr", "4e", 0.1779, 0.1577, 0.2792], ["Se", "4e", 0.3078, 0.6651, 0.1936], ["O", "4e", 0.1158, 0.6625, 0.6154], ["O", "4e", 0.1932, 0.5052, 0.2484], ["O", "4e", 0.3257, 0.6094, 0.0192], ["O", "4e", 0.412, 0.2167, 0.1248]]}}, "values": {"volume_Å3_per_atom": 14.74, "density_g_per_cm3": 4.33, "formation_energy_eV_per_atom": -1.759, "band_gap_eV": 3.74, "least_direct_gap_eV": 3.74, "magnetic_order": "none"}, "measured": ["Measured at an unlisted temperature: a = 6.874 Å, b = 7.340 Å, c = 8.656 Å and β = 127.08° (Effenberger and Pertlik, Zeitschrift für Kristallographie, 1986; COD 9014342). The relaxed volume is 1.6% larger. In the measured cell, the relaxed fractional coordinates put every atom within 0.04 Å of its measured place."], "notes_on_the_results": {"notes": ["Relaxed SrSeO₄: space group P2_1/c, 24 atoms in the primitive cell, 14.74 Å³ per atom, 4.33 g/cm³", "Neighbours: Sr has 9 O at 2.57 to 3.02 Å [1 more O at 3.35 Å]. Se has 4 O (2 at 1.66 and 2 at 1.67 Å) [SeO₄ tetrahedron, angles 103 to 114°]. O1 has 1 Se at 1.67 Å and 3 Sr (1 at 2.65, 1 at 2.73 and 1 at 3.02 Å). O2 has 1 Se at 1.66 Å and 2 Sr at 2.59 and 2.66 Å. O3 has 1 Se at 1.67 Å and 2 Sr at 2.58 and 2.73 Å. O4 has 1 Se at 1.66 Å and 2 Sr at 2.57 and 2.67 Å.", "Formation energy: −1.759 eV per atom, from fcc Sr (space group Fm-3m), trigonal Se (space group P3_121) and O₂ molecules.", "Magnetism: no moments survive from a start with parallel spins.", "Band gap (PBE+D3): 3.74 eV, direct, at Γ. The valence bands are as high at the zone-boundary point k = (0.5, 0, 0), to within 0.01 eV. Here k is in the reciprocal axes of the conventional cell."]}, "run_times": {"this_calculation": ["The learned potential PET-MAD, first guess at the structure, which DFT may not use (24 atoms): 9 s on 4 vCPUs (Intel Xeon).", "PBE+D3 single point (24 atoms, 36 k-points, spin-polarised): 15 s on 4 vCPUs (AMD EPYC).", "PBE+D3 single point (24 atoms, 120 k-points): 6 s on 16 vCPUs (AMD EPYC).", "PBE+D3 relaxation (24 atoms, 36 k-points, 6 steps): 25 s on 16 vCPUs (AMD EPYC).", "PBE+D3 single point with band energies (24 atoms, 30 k-points, bands at 88 k-points): 29 s on 16 vCPUs (Intel Xeon).", "PBE+D3 single point with band energies (24 atoms, 30 k-points, bands at 22 k-points): 11 s on 4 vCPUs (AMD EPYC).", "s-dftd3, D3 dispersion energies at several volumes (24 atoms): 2 s on 4 vCPUs (AMD EPYC).", "Together these used 18 vCPU-minutes."]}}